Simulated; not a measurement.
{"fragment": "Co(Me-amd)2", "formula": "CoC8H18N4", "covered_by": "H*, 12 in the cell, or 8.1 a nm²", "abbreviations": {"Me-amd": "N,N'-dimethylacetamidinate, C4H9N2"}, "face": "CoSi₂(111)", "about": "Part of a network of reactions for the thermal atomic layer deposition of CoSi2 on itself. The slab was cut from the crystal at rev-vdW-DF2's lattice (a = 5.349 Å), and is 10.7 Å thick, with its lowest 50% of atoms held and Si outermost. In rev-vdW-DF2 it had the lowest surface energy of 18 endings of 9 low-index faces that aren't polar, each in its smallest cell, at chemical potentials midway between those of the film's equilibria with its two neighbouring solids. In rev-vdW-DF2's tests of this slab with Cl, CO and an adatom, a finer k-mesh than the energies' moved an energy of adsorption by up to 0.02 eV (1.6%), a wider cell (where the site was the same) by 0.01 eV (1.2%), and more held layers by 0.09 eV (7.5%), where the percentages are of those energies' mean size.", "method": "Plane-wave PAW DFT in our DFT code. rev-vdW-DF2 made the structures and vibrations, from starts that learned potentials proposed, and r²SCAN+rVV10, optB88-vdW and RPBE are single points on those structures. optB88-vdW is close kin to rev-vdW-DF2, so their agreement shows little. RPBE has no dispersion, so it binds large fragments too weakly, to the slab and to each other. A star marks what is adsorbed. Energies are electronic, with no zero-point energy unless they say so. PET-MAD ran with D3 dispersion. The slab is Co48Si96, with its lowest 72 atoms held, in a cell of 1.49 nm² by 30 Å, with a dipole correction. Its k-mesh is 2×2 shifted for structures and 3×3 shifted for energies, which are extrapolated from a Gaussian smearing of 0.2 eV. Each energy had a search for lower electronic states. rev-vdW-DF2's also tested for a magnet, and the other methods have spin only where it found one. In a bond or a structure the slab's atoms are marked (s) and the layer's (l), and z is from the slab's highest atom under the layer alone. Atoms count as bonded within 1.22 times the sum of their covalent radii plus 0.1 Å, and hollows of different stacking aren't told apart. Wavenumbers are with the slab held still, so by the reduced mass the stretch of a bond to one of its atoms is too low, by up to about half where that atom is much the lighter. The layer is held still too, so the stretch of a heavy atom's bond to one of its light atoms can be several times too low. The layer's copies are spectators, and whatever the equation names is added to them. Every structure has that same count, which stay whole on the slab but are arranged anew, and its energy is taken against the layer alone, as its own search arranged it, which needn't be the lowest way. What is added can squeeze the spectators into the rest of a small cell, which can cost more than on a wide face at this coverage. Only a metal atom that is added, bare or in a complex, may bond to spectators, and not if one of its ligands is their like. Any other bond to one counts as another species, and so as another step. Whether such a layer would form, or last at a process's temperature, isn't tested here.", "the_layer_alone_in_rev-vdW-DF2": {"copies_by_their_bonds": {"H to 1 Co and 1 Si": 12}}, "known_errors": ["Against 9 binding energies of H, O and small molecules on Ru, Rh and Ir, derived from measurements, the mean absolute error was 0.33 eV (29% of the mean size) in rev-vdW-DF2, 0.49 (43%) in r²SCAN+rVV10, 0.33 (29%) in optB88-vdW and 0.29 (25%) in RPBE. In rev-vdW-DF2, all of them were too strong. RPBE's error is mostly that of NH₃ and two alkanes, which it binds too weakly or not at all. In rev-vdW-DF2, 7 differences between them of over 0.2 eV (0.61 on average) were 25% off, and 100% had the right sign. So rev-vdW-DF2 missed our pass mark (0.2 eV and 25%, with differences under 50% off and 85% right in sign). Trends between faces are barely tested. No measured case had a halogen, a precursor or a large ligand, or was on Mo or a compound.", "In all 26 whole reactions that were checked against tabulated enthalpies (of metal halides, carbonyls and RuO₄), all four methods put the way from the gaseous precursor to the film too far uphill, by a mean 1.6 to 1.9 eV a molecule (47% to 57% of the mean size). Their spread doesn't show this error, and how it's shared among the steps is unknown.", "That check is of clean faces. Among spectators only two values were checked, water's binding among O on Ru and CO's barrier to burning among O on Rh (with 0.44 of a layer, against the measured 0.5), and the mean absolute error was 0.18 eV (20% of the mean size) in rev-vdW-DF2, 0.33 (37%) in r²SCAN+rVV10, 0.18 (21%) in optB88-vdW and 0.27 (30%) in RPBE. These are too few for a pass.", "A lower arrangement may exist. A fragment that is no step's reactant has seldom had such a start.", "Of 161 random states and tops on covered faces, a search twice as long from another seed found one lower by over 0.1 eV for 29 (18%), by 1.12 eV at most, and only a higher one for 25. It found one for 1 of the 2 that had none.", "In 14 random cases with no spin in the narrower cells, VASP's r²SCAN+rVV10 gave the saddles' heights over their two ends within 0.008 eV of this program's on average (1.0% of their mean size), and 0.04 eV at worst."], "search": "The learned potential PET-MAD relaxed 56 starts, and then 64 changes to the lowest. The starts brought the free molecule down onto the layer or into a hole in it, or took its poses from the clean face, so a lower form may lie behind a barrier. Some were set aside, as it broke up (6 starts). Another learned potential relaxed the lowest again. DFT relaxed 4 of the proposed structures.", "reaction": "Co(Me-amd)2(g) → Co(Me-amd)2*", "its_energy_eV": {"covered": {"rev-vdW-DF2": -4.3, "r²SCAN+rVV10": -4.13, "optB88-vdW": -4.5, "RPBE": -1.78, "range": "2.72 eV, 74% of their mean size (0.37 eV without RPBE)", "signs": "agree"}, "clean": {"rev-vdW-DF2": -4.1, "r²SCAN+rVV10": -4.21, "optB88-vdW": -4.09, "RPBE": -1.79}}, "rise_from_the_clean_face_eV": {"rev-vdW-DF2": -0.2, "r²SCAN+rVV10": 0.08, "optB88-vdW": -0.41, "RPBE": 0.01, "range": "0.49 eV, 280% of their mean size (0.49 eV without RPBE)", "signs": "differ"}, "entrance": "PET-MAD pressed the molecule through the layer onto the slab and lifted it off in several ways, and DFT relaxed only the highest point of the lowest one or two, with the height of its centre held and springs that keep its bonds from stretching far, which can raise it. A point whose layer then moved by over 0.8 Å is passed over, so the easiest way in may be lower. It lay 3.1 Å from the slab, and at -0.52 eV against the free molecule in rev-vdW-DF2. So no clear barrier over the gas was seen, but the potential may hide one further in.", "in_rev-vdW-DF2": {"bonded": "Co to 2 Co and 4 Si; N to 1 Si (×2)", "bonded_on_the_clean_face": "Co to 2 Co and 4 Si; N to 1 Si (×2)", "bonds_to_the_slab_Å": {"Co1–Si(s)": [2.13, 2.52, 2.58, 2.58], "Co1–Co(s)": [2.58, 2.58], "N6–Si(s)": [1.85], "N21–Si(s)": [1.85]}, "own_bonds_Å": {"C2–N6": 1.46, "N6–C7": 1.36, "C7–C8": 1.5, "Co1–N12": 1.97, "C7–N12": 1.31, "N12–C13": 1.46, "C17–N21": 1.46, "N21–C22": 1.36, "C22–C23": 1.5, "Co1–N27": 1.98, "C22–N27": 1.31, "N27–C28": 1.46}, "bader_charge_e": -1.13, "bader_charges_e": {"Co1": 0.2, "C2": 0.34, "N6": -1.4, "C7": 1.03, "C8": 0.01, "N12": -1.1, "C13": 0.33, "C17": 0.34, "N21": -1.4, "C22": 1.03, "C23": 0.01, "N27": -1.1, "C28": 0.33}, "work_function_eV": {"the_layer_alone": 4.3, "with_it": 3.24}, "to_the_nearest_spectators_Å": ["H30–H(l) 2.21", "H5–H(l) 2.23", "H20–H(l) 2.26"], "structure_Å": "Co1 0.00 0.00 1.09; C2 -0.54 -3.92 2.72; H3 -0.05 -3.77 3.69; H4 -1.41 -4.60 2.85; H5 0.17 -4.43 2.06; N6 -0.90 -2.64 2.13; C7 -1.46 -1.67 2.89; C8 -2.31 -2.03 4.09; H9 -2.16 -3.07 4.39; H10 -2.11 -1.37 4.94; H11 -3.37 -1.92 3.82; N12 -1.32 -0.43 2.50; C13 -2.17 0.59 3.11; H14 -3.23 0.28 3.12; H15 -2.12 1.51 2.53; H16 -1.86 0.82 4.14; C17 3.66 -1.46 2.72; H18 3.30 -1.79 3.71; H19 4.69 -1.06 2.83; H20 3.73 -2.36 2.09; N21 2.73 -0.52 2.12; C22 2.19 0.47 2.87; C23 2.95 1.06 4.02; H24 2.30 1.24 4.89; H25 3.79 0.43 4.33; H26 3.36 2.04 3.72; N27 1.04 0.96 2.47; C28 0.60 2.23 3.06; H29 1.39 3.00 3.00; H30 -0.26 2.61 2.50; H31 0.30 2.11 4.11; Si(s) 0.28 -0.49 -1.36; Co(s) 1.35 1.42 -0.59; Co(s) -1.91 -0.46 -0.59; Si(s) -0.81 -2.32 0.31; Si(s) -0.89 1.54 -0.08; Si(s) 2.42 -0.46 0.30; H(l) -1.69 2.89 0.85; H(l) 1.75 -5.49 0.89; H(l) 3.87 -4.27 0.89"}, "notes": ["Each method takes the free molecule at its own lowest spin, with 1 unpaired electron in rev-vdW-DF2, but 3 in r²SCAN+rVV10. On the surface they all began from rev-vdW-DF2's spin, so one that favours another may bind it too weakly, by up to several tenths of an eV."], "doubts": ["Some of these results are doubtful; see the notes after them."], "notes_on_the_results": {"doubts": ["On PET-MAD 6 of 56 starts of Co(Me-amd)2* broke up, so it may split where it reaches the slab, as most of those starts put it in a ready hole in the layer. Its state is only the lowest that stayed whole."]}, "run_times": ["a search for a fragment's layers with the learned potential PET-MAD (179 atoms): 4,039 s on 16 vCPUs (Intel Xeon).", "anneals by molecular dynamics, and relaxations with a learned potential, and not DFT (156 atoms): 36 s on one shared H100.", "relaxations with a learned potential, and not DFT, 2 runs (156 to 187 atoms): 1 s each on one shared H100.", "rev-vdW-DF2 relaxation of a slab in our DFT code, 8 runs (156 to 187 atoms): 91 to 554 s each on 16 vCPUs (AMD EPYC, Intel Xeon).", "rev-vdW-DF2 single point on a slab in our DFT code, with a search for lower electronic states, 6 runs (156 to 187 atoms): 45 to 1,081 s each on 16 vCPUs (AMD EPYC, Intel Xeon).", "a search for a fragment's poses with the learned potential PET-MAD (175 atoms): 1,896 s on 16 vCPUs (AMD EPYC).", "a search for a fragment's poses among spectators with the learned potential PET-MAD (187 atoms): 2,758 s on 16 vCPUs (Intel Xeon).", "r²SCAN+rVV10 single point on a slab in our DFT code, with a search for lower electronic states, 3 runs (156 to 187 atoms): 637 to 879 s each on 16 vCPUs (Intel Xeon).", "optB88-vdW single point on a slab in our DFT code, with a search for lower electronic states, 3 runs (156 to 187 atoms): 81 to 335 s each on 16 vCPUs (AMD EPYC, Intel Xeon).", "RPBE single point on a slab in our DFT code, with a search for lower electronic states, 3 runs (156 to 187 atoms): 80 to 216 s each on 16 vCPUs (AMD EPYC, Intel Xeon).", "rev-vdW-DF2 force constants of an adsorbate by finite differences in our DFT code, 6 runs (187 atoms): 857 to 1,750 s each on 16 vCPUs (AMD EPYC, Intel Xeon).", "rev-vdW-DF2 relaxation with a molecule's height held in our DFT code, with the learned potential PET-MAD choosing the steps, 2 runs (187 atoms): 850 to 1,320 s each on 16 vCPUs (Intel Xeon).", "rev-vdW-DF2 single point on a slab in our DFT code, with a search for lower electronic states (187 atoms): 349 s on 32 vCPUs (AMD EPYC).", "r²SCAN+rVV10 single point on a slab in our DFT code, with a search for lower electronic states (187 atoms): 835 s on 32 vCPUs (AMD EPYC).", "optB88-vdW single point on a slab in our DFT code, with a search for lower electronic states (187 atoms): 717 s on 32 vCPUs (AMD EPYC).", "RPBE single point on a slab in our DFT code, with a search for lower electronic states (187 atoms): 380 s on 32 vCPUs (Intel Xeon)."]}